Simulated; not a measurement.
{"material": "amorphous La₀.₉Sc₀.₁O₁.₅ on GaN", "family": "amorphous insulators on GaN and silicon carbide", "design": {"channel": "GaN", "host": "La", "guest": "Sc", "share": 0.1, "nitrogen": 0}, "what": "one periodic stack of amorphous La₀.₉Sc₀.₁O₁.₅ and GaN(0001), with two interfaces", "formula": "Ga120La36Sc4H18N120O69", "method": "Quenched from the melt with the learned potential PET-MAD, and partly relaxed in r²SCAN with the channel's inner planes held. The barriers use this stack's line-up, HSE06 edges for the channel, and dielectric-dependent PBE0 edges for the vibrating glass. The channel is two mirrored halves, whose backs are capped with hydrogen and face each other across a gap.", "check_against_measurements": {"summary": "Barriers for holes were compared with 18 photoemission values from three groups, mostly of simple oxides on GaN. A change of insulator within one group's values was 0.63 eV off, against 1.03 eV for predicting no change, but among the metal oxides alone it was hardly better than predicting no change. Barriers for electrons failed the same check (1.6 eV off, no better than no change), and oxynitrides, the interface's own dipole and the other properties are unchecked.", "properties": {"barrier for holes": {"bar": "missed, with an error in a change of 0.63 eV, where 0.5 was allowed and predicting no change gives 1.03", "least_change_taken_as_resolved": "0.65 eV"}}, "failed": {"barrier for electrons": "an error in a change of 1.63 eV, against a bar of 0.50 and 1.60 for predicting no change"}}, "known_limit": "Against 12 measured cases on GaN and SiC, ten of this method's conduction edges were within about 0.8 eV, as often high as low. MgO's was about 3 eV too low, and that of an oxide of Al and Ti 1.5 eV too high. So a change in the barrier for electrons between insulators was no better than predicting none.", "caveats": ["By our own rule, a cell is partly crystallised if its cations' strongest Bragg peak is over half a perfect crystal's. Glassy ones have 0.15 to 0.4 of it, and some lie between.", "The hybrid's gaps of these glasses can miss those of real films by about 2 eV either way. Silica's is 9.9 eV against a measured 8.9 (Afanas'ev and Stesmans, 2000), and MgO's barriers on GaN are 2.3 eV for holes and 0.1 for electrons, against a measured 1.2 and 2.8 (Supardan and colleagues, 2019)."], "against_photoemission": "This very pair wasn't compared. In the check's La₂O₃ on GaN, the barrier for holes is 0.97 eV below one group's measured value. This design may miss by another amount.", "quench_ps": 13.8, "partly_crystallised": false, "strongest_bragg_peak_of_the_cations": 0.27, "barriers_ev": {"electrons": 1.917, "holes": -0.081}, "r2scan_gap_at_one_k_point_ev": 1.809, "largest_force_left_ev_angstrom": 0.096, "structure_from_learned_potential": {"lattice_angstrom": [[9.567, 5.524, 0.0], [-9.567, 5.524, 0.0], [0.0, 0.0, 48.978]], "sites_fractional": [["Ga", 0.0025, 0.5021, 0.5657], ["Ga", 0.1681, 0.8369, 0.5745], ["Ga", 0.9961, 1.0, 0.573], ["Ga", 0.1633, 0.337, 0.576], ["Ga", 0.336, 0.6685, 0.5716], ["Ga", 0.3311, 0.1684, 0.5764], ["Ga", 0.5065, 0.5035, 0.5749], ["Ga", 0.6673, 0.8369, 0.5638], ["Ga", 0.499, 0.0022, 0.5747], ["Ga", 0.6668, 0.3326, 0.5745], ["Ga", 0.8388, 0.6743, 0.5638], ["Ga", 0.8292, 0.1645, 0.5721], ["N", 0.1681, 0.6701, 0.5594], ["N", 0.3325, 0.0026, 0.5607], ["N", 0.1639, 0.17, 0.5618], ["N", 0.3363, 0.4998, 0.5608], ["N", 0.5008, 0.8375, 0.5586], ["N", 0.5008, 0.3349, 0.5613], ["N", 0.6689, 0.6692, 0.5583], ["N", 0.8342, 0.0017, 0.5575], ["N", 0.6642, 0.1672, 0.5599], ["N", 0.8339, 0.5028, 0.5597], ["N", 0.0063, 0.8381, 0.5584], ["N", 0.9975, 0.3332, 0.5593], ["Ga", 0.1685, 0.6694, 0.519], ["Ga", 0.3338, 0.0016, 0.5208], ["Ga", 0.1679, 0.1681, 0.5211], ["Ga", 0.3333, 0.4987, 0.5206], ["Ga", 0.498, 0.8348, 0.5185], ["Ga", 0.499, 0.3324, 0.521], ["Ga", 0.6642, 0.6647, 0.5176], ["Ga", 0.8359, 0.0022, 0.5181], ["Ga", 0.6655, 0.166, 0.5202], ["Ga", 0.8315, 0.4974, 0.5181], ["Ga", 0.0042, 0.837, 0.5185], ["Ga", 0.0006, 0.3313, 0.5191], ["N", 0.0, 0.5, 0.5068], ["N", 0.1667, 0.8333, 0.5068], ["N", 0.0, 0.0, 0.5068], ["N", 0.1667, 0.3333, 0.5068], ["N", 0.3333, 0.6667, 0.5068], ["N", 0.3333, 0.1667, 0.5068], ["N", 0.5, 0.5, 0.5068], ["N", 0.6667, 0.8333, 0.5068], ["N", 0.5, 0.0, 0.5068], ["N", 0.6667, 0.3333, 0.5068], ["N", 0.8333, 0.6667, 0.5068], ["N", 0.8333, 0.1667, 0.5068], ["Ga", 0.0, 0.5, 0.4668], ["Ga", 0.1667, 0.8333, 0.4668], ["Ga", 0.0, 0.0, 0.4668], ["Ga", 0.1667, 0.3333, 0.4668], ["Ga", 0.3333, 0.6667, 0.4668], ["Ga", 0.3333, 0.1667, 0.4668], ["Ga", 0.5, 0.5, 0.4668], ["Ga", 0.6667, 0.8333, 0.4668], ["Ga", 0.5, 0.0, 0.4668], ["Ga", 0.6667, 0.3333, 0.4668], ["Ga", 0.8333, 0.6667, 0.4668], ["Ga", 0.8333, 0.1667, 0.4668], ["N", 0.1667, 0.6667, 0.4537], ["N", 0.3333, 1.0, 0.4537], ["N", 0.1667, 0.1667, 0.4537], ["N", 0.3333, 0.5, 0.4537], ["N", 0.5, 0.8333, 0.4537], ["N", 0.5, 0.3333, 0.4537], ["N", 0.6667, 0.6667, 0.4537], ["N", 0.8333, 1.0, 0.4537], ["N", 0.6667, 0.1667, 0.4537], ["N", 0.8333, 0.5, 0.4537], ["N", 0.0, 0.8333, 0.4537], ["N", 1.0, 0.3333, 0.4537], ["Ga", 0.1667, 0.6667, 0.4138], ["Ga", 0.3333, 1.0, 0.4138], ["Ga", 0.1667, 0.1667, 0.4138], ["Ga", 0.3333, 0.5, 0.4138], ["Ga", 0.5, 0.8333, 0.4138], ["Ga", 0.5, 0.3333, 0.4138], ["Ga", 0.6667, 0.6667, 0.4138], ["Ga", 0.8333, 1.0, 0.4138], ["Ga", 0.6667, 0.1667, 0.4138], ["Ga", 0.8333, 0.5, 0.4138], ["Ga", 0.0, 0.8333, 0.4138], ["Ga", 1.0, 0.3333, 0.4138], ["N", 0.0, 0.5, 0.4007], ["N", 0.1667, 0.8333, 0.4007], ["N", 0.0, 0.0, 0.4007], ["N", 0.1667, 0.3333, 0.4007], ["N", 0.3333, 0.6667, 0.4007], ["N", 0.3333, 0.1667, 0.4007], ["N", 0.5, 0.5, 0.4007], ["N", 0.6667, 0.8333, 0.4007], ["N", 0.5, 0.0, 0.4007], ["N", 0.6667, 0.3333, 0.4007], ["N", 0.8333, 0.6667, 0.4007], ["N", 0.8333, 0.1667, 0.4007], ["Ga", 0.0, 0.5, 0.3608], ["Ga", 0.1667, 0.8333, 0.3608], ["Ga", 0.0, 0.0, 0.3608], ["Ga", 0.1667, 0.3333, 0.3608], ["Ga", 0.3333, 0.6667, 0.3608], ["Ga", 0.3333, 0.1667, 0.3608], ["Ga", 0.5, 0.5, 0.3608], ["Ga", 0.6667, 0.8333, 0.3608], ["Ga", 0.5, 0.0, 0.3608], ["Ga", 0.6667, 0.3333, 0.3608], ["Ga", 0.8333, 0.6667, 0.3608], ["Ga", 0.8333, 0.1667, 0.3608], ["N", 0.1667, 0.6667, 0.3477], ["N", 0.3333, 1.0, 0.3477], ["N", 0.1667, 0.1667, 0.3477], ["N", 0.3333, 0.5, 0.3477], ["N", 0.5, 0.8333, 0.3477], ["N", 0.5, 0.3333, 0.3477], ["N", 0.6667, 0.6667, 0.3477], ["N", 0.8333, 1.0, 0.3477], ["N", 0.6667, 0.1667, 0.3477], ["N", 0.8333, 0.5, 0.3477], ["N", 0.0, 0.8333, 0.3477], ["N", 1.0, 0.3333, 0.3477], ["H", 0.3333, 1.0, 0.3269], ["H", 0.1667, 0.1667, 0.3269], ["H", 0.3333, 0.5, 0.3269], ["H", 0.5, 0.8333, 0.3269], ["H", 0.6667, 0.6667, 0.3269], ["H", 0.6667, 0.1667, 0.3269], ["H", 0.8333, 0.5, 0.3269], ["H", 0.0, 0.8333, 0.3269], ["H", 1.0, 0.3333, 0.3269], ["Ga", 0.0003, 0.5009, 0.0079], ["Ga", 0.1703, 0.8346, 0.9957], ["Ga", 0.0043, 0.998, 0.0107], ["Ga", 0.1606, 0.326, 0.0006], ["Ga", 0.3341, 0.6599, 0.9972], ["Ga", 0.3377, 0.1716, 0.9988], ["Ga", 0.5067, 0.501, 0.0018], ["Ga", 0.6749, 0.8345, 0.9972], ["Ga", 0.5024, 0.9984, 0.997], ["Ga", 0.6645, 0.3317, 0.9999], ["Ga", 0.8384, 0.6699, 0.9988], ["Ga", 0.8333, 0.1678, 0.0016], ["N", 0.1705, 0.6686, 0.0116], ["N", 0.3355, 1.0, 0.011], ["N", 0.1706, 0.1667, 0.0147], ["N", 0.3311, 0.4945, 0.0125], ["N", 0.5024, 0.8302, 0.0105], ["N", 0.5016, 0.3321, 0.0142], ["N", 0.6743, 0.6719, 0.0132], ["N", 0.8366, 0.0009, 0.0138], ["N", 0.6649, 0.1642, 0.0129], ["N", 0.8326, 0.5003, 0.0135], ["N", 0.0067, 0.8314, 0.0134], ["N", 0.9999, 0.3336, 0.0145], ["Ga", 0.1703, 0.6698, 0.053], ["Ga", 0.3342, 0.0003, 0.0515], ["Ga", 0.1706, 0.1695, 0.0546], ["Ga", 0.3335, 0.5002, 0.0526], ["Ga", 0.5006, 0.8334, 0.0515], ["Ga", 0.5, 0.3328, 0.0534], ["Ga", 0.6679, 0.6682, 0.0528], ["Ga", 0.8304, 0.9992, 0.0542], ["Ga", 0.6649, 0.1659, 0.0528], ["Ga", 0.8307, 0.4996, 0.0538], ["Ga", 0.001, 0.8294, 0.0539], ["Ga", 0.0002, 0.3319, 0.0545], ["N", 0.0, 0.5, 0.0661], ["N", 0.1667, 0.8333, 0.0661], ["N", 0.0, 0.0, 0.0661], ["N", 0.1667, 0.3333, 0.0661], ["N", 0.3333, 0.6667, 0.0661], ["N", 0.3333, 0.1667, 0.0661], ["N", 0.5, 0.5, 0.0661], ["N", 0.6667, 0.8333, 0.0661], ["N", 0.5, 0.0, 0.0661], ["N", 0.6667, 0.3333, 0.0661], ["N", 0.8333, 0.6667, 0.0661], ["N", 0.8333, 0.1667, 0.0661], ["Ga", 0.0, 0.5, 0.1061], ["Ga", 0.1667, 0.8333, 0.1061], ["Ga", 0.0, 0.0, 0.1061], ["Ga", 0.1667, 0.3333, 0.1061], ["Ga", 0.3333, 0.6667, 0.1061], ["Ga", 0.3333, 0.1667, 0.1061], ["Ga", 0.5, 0.5, 0.1061], ["Ga", 0.6667, 0.8333, 0.1061], ["Ga", 0.5, 0.0, 0.1061], ["Ga", 0.6667, 0.3333, 0.1061], ["Ga", 0.8333, 0.6667, 0.1061], ["Ga", 0.8333, 0.1667, 0.1061], ["N", 0.1667, 0.6667, 0.1191], ["N", 0.3333, 1.0, 0.1191], ["N", 0.1667, 0.1667, 0.1191], ["N", 0.3333, 0.5, 0.1191], ["N", 0.5, 0.8333, 0.1191], ["N", 0.5, 0.3333, 0.1191], ["N", 0.6667, 0.6667, 0.1191], ["N", 0.8333, 1.0, 0.1191], ["N", 0.6667, 0.1667, 0.1191], ["N", 0.8333, 0.5, 0.1191], ["N", 0.0, 0.8333, 0.1191], ["N", 1.0, 0.3333, 0.1191], ["Ga", 0.1667, 0.6667, 0.1591], ["Ga", 0.3333, 1.0, 0.1591], ["Ga", 0.1667, 0.1667, 0.1591], ["Ga", 0.3333, 0.5, 0.1591], ["Ga", 0.5, 0.8333, 0.1591], ["Ga", 0.5, 0.3333, 0.1591], ["Ga", 0.6667, 0.6667, 0.1591], ["Ga", 0.8333, 1.0, 0.1591], ["Ga", 0.6667, 0.1667, 0.1591], ["Ga", 0.8333, 0.5, 0.1591], ["Ga", 0.0, 0.8333, 0.1591], ["Ga", 1.0, 0.3333, 0.1591], ["N", 0.0, 0.5, 0.1722], ["N", 0.1667, 0.8333, 0.1722], ["N", 0.0, 0.0, 0.1722], ["N", 0.1667, 0.3333, 0.1722], ["N", 0.3333, 0.6667, 0.1722], ["N", 0.3333, 0.1667, 0.1722], ["N", 0.5, 0.5, 0.1722], ["N", 0.6667, 0.8333, 0.1722], ["N", 0.5, 0.0, 0.1722], ["N", 0.6667, 0.3333, 0.1722], ["N", 0.8333, 0.6667, 0.1722], ["N", 0.8333, 0.1667, 0.1722], ["Ga", 0.0, 0.5, 0.2121], ["Ga", 0.1667, 0.8333, 0.2121], ["Ga", 0.0, 0.0, 0.2121], ["Ga", 0.1667, 0.3333, 0.2121], ["Ga", 0.3333, 0.6667, 0.2121], ["Ga", 0.3333, 0.1667, 0.2121], ["Ga", 0.5, 0.5, 0.2121], ["Ga", 0.6667, 0.8333, 0.2121], ["Ga", 0.5, 0.0, 0.2121], ["Ga", 0.6667, 0.3333, 0.2121], ["Ga", 0.8333, 0.6667, 0.2121], ["Ga", 0.8333, 0.1667, 0.2121], ["N", 0.1667, 0.6667, 0.2252], ["N", 0.3333, 1.0, 0.2252], ["N", 0.1667, 0.1667, 0.2252], ["N", 0.3333, 0.5, 0.2252], ["N", 0.5, 0.8333, 0.2252], ["N", 0.5, 0.3333, 0.2252], ["N", 0.6667, 0.6667, 0.2252], ["N", 0.8333, 1.0, 0.2252], ["N", 0.6667, 0.1667, 0.2252], ["N", 0.8333, 0.5, 0.2252], ["N", 0.0, 0.8333, 0.2252], ["N", 1.0, 0.3333, 0.2252], ["H", 0.3333, 1.0, 0.246], ["H", 0.1667, 0.1667, 0.246], ["H", 0.3333, 0.5, 0.246], ["H", 0.5, 0.8333, 0.246], ["H", 0.6667, 0.6667, 0.246], ["H", 0.6667, 0.1667, 0.246], ["H", 0.8333, 0.5, 0.246], ["H", 0.0, 0.8333, 0.246], ["H", 1.0, 0.3333, 0.246], ["O", 0.4128, 0.059, 0.8236], ["O", 0.9924, 0.3939, 0.8535], ["La", 0.7862, 0.9552, 0.6387], ["O", 0.3308, 0.8305, 0.909], ["La", 0.0325, 0.0617, 0.7556], ["O", 0.7782, 0.1324, 0.7756], ["O", 0.3235, 0.6324, 0.9597], ["O", 0.0883, 0.6241, 0.7331], ["O", 0.0322, 0.0923, 0.8006], ["O", 0.5614, 0.1569, 0.7094], ["O", 0.6712, 0.3416, 0.9628], ["La", 0.5873, 0.8654, 0.758], ["O", 0.6984, 0.0865, 0.8495], ["O", 0.2041, 0.4862, 0.9085], ["La", 0.3366, 0.0293, 0.9341], ["La", 0.2842, 0.8638, 0.7951], ["O", 0.9489, 0.9407, 0.6077], ["La", 0.3178, 0.0442, 0.7262], ["O", 0.6988, 0.3518, 0.611], ["La", 0.8695, 0.851, 0.8146], ["O", 0.4861, 0.9913, 0.6118], ["O", 0.0879, 0.6372, 0.7885], ["La", 0.1487, 0.2525, 0.6958], ["O", 0.3298, 0.4592, 0.6804], ["O", 0.8584, 0.1122, 0.9077], ["O", 0.3242, 0.1647, 0.6139], ["La", 0.5223, 0.1877, 0.6409], ["O", 0.6615, 0.4764, 0.86], ["O", 0.8588, 0.6175, 0.7064], ["La", 0.3416, 0.5628, 0.8216], ["O", 0.9472, 0.5289, 0.6461], ["La", 0.2735, 0.1728, 0.8167], ["La", 0.9552, 0.0615, 0.9453], ["La", 0.9348, 0.2338, 0.815], ["O", 0.3109, 0.7027, 0.6628], ["O", 0.0449, 0.7094, 0.883], ["Sc", 0.4678, 0.6433, 0.6968], ["La", 0.5389, 0.9557, 0.6884], ["O", 0.609, 0.4027, 0.6651], ["La", 0.3252, 0.4133, 0.941], ["O", 0.4659, 0.9849, 0.7633], ["La", 0.0257, 0.6148, 0.8369], ["O", 0.5802, 0.8439, 0.8844], ["O", 0.1556, 0.408, 0.7969], ["La", 0.0684, 0.6101, 0.6869], ["O", 0.1226, 0.2798, 0.9644], ["O", 0.0894, 0.8916, 0.832], ["O", 0.8614, 0.8299, 0.7623], ["La", 0.0446, 0.9129, 0.8773], ["O", 0.6014, 0.6189, 0.7188], ["O", 0.8454, 0.1671, 0.9648], ["O", 0.8892, 0.8068, 0.6574], ["La", 0.4472, 0.938, 0.8659], ["La", 0.9243, 0.3072, 0.6419], ["La", 0.7077, 0.5331, 0.936], ["O", 0.7017, 0.1129, 0.6585], ["O", 0.2908, 0.3575, 0.8482], ["La", 0.1092, 0.2954, 0.8801], ["O", 0.5986, 0.6452, 0.822], ["O", 0.8712, 0.6821, 0.9624], ["O", 0.7602, 0.3613, 0.8199], ["La", 0.1232, 0.6342, 0.9209], ["O", 0.2252, 0.0316, 0.7702], ["O", 0.1302, 0.0999, 0.9092], ["La", 0.1185, 0.9874, 0.6414], ["O", 0.8136, 0.8247, 0.8665], ["La", 0.6062, 0.2035, 0.7883], ["O", 0.0029, 0.1236, 0.6577], ["La", 0.6012, 0.4035, 0.7122], ["O", 0.994, 0.3721, 0.6887], ["O", 0.3502, 0.6955, 0.6078], ["O", 0.3864, 0.7021, 0.7824], ["La", 0.5123, 0.794, 0.9332], ["La", 0.5874, 0.6344, 0.8713], ["Sc", 0.781, 0.0001, 0.8731], ["O", 0.4256, 0.756, 0.7223], ["O", 0.0808, 0.9993, 0.7108], ["La", 0.354, 0.5287, 0.6349], ["O", 0.1563, 0.827, 0.6118], ["La", 0.7341, 0.3128, 0.8682], ["O", 0.7449, 0.3807, 0.7506], ["Sc", 0.3191, 0.8283, 0.6317], ["O", 0.7308, 0.995, 0.7199], ["O", 0.7136, 0.8634, 0.9602], ["Sc", 0.6566, 0.4893, 0.8194], ["La", 0.8268, 0.8066, 0.7033], ["O", 0.1497, 0.3744, 0.6118], ["O", 0.3287, 0.9759, 0.6617], ["O", 0.1781, 0.8349, 0.9583], ["La", 0.7176, 0.2047, 0.9342], ["O", 0.4928, 0.3351, 0.7991], ["O", 0.3531, 0.2529, 0.7184], ["La", 0.9071, 0.6213, 0.759], ["O", 0.5322, 0.5881, 0.9151], ["O", 0.5534, 0.5503, 0.6107], ["La", 0.7678, 0.5694, 0.6386], ["O", 0.6163, 0.7893, 0.672], ["O", 0.8237, 0.4202, 0.9114], ["La", 0.1984, 0.5357, 0.7568], ["O", 0.5352, 0.1329, 0.8973], ["O", 0.5261, 0.5091, 0.9653], ["O", 0.2832, 0.7319, 0.8373], ["O", 0.5103, 0.0026, 0.9588], ["O", 0.832, 0.1355, 0.6078], ["O", 0.3286, 0.1903, 0.9619], ["La", 0.8249, 0.2345, 0.728], ["O", 0.9672, 0.0971, 0.8529], ["O", 0.8498, 0.64, 0.8075], ["O", 0.0588, 0.2786, 0.7375]]}, "structure_after_r2scan": {"lattice_angstrom": [[9.567, 5.524, 0.0], [-9.567, 5.524, 0.0], [0.0, 0.0, 48.978]], "sites_fractional": [["Ga", 0.0008, 0.5021, 0.5675], ["Ga", 0.1648, 0.8353, 0.5739], ["Ga", 0.9909, 0.9968, 0.573], ["Ga", 0.1594, 0.3347, 0.5764], ["Ga", 0.3337, 0.6665, 0.572], ["Ga", 0.326, 0.1652, 0.5767], ["Ga", 0.5031, 0.5026, 0.5757], ["Ga", 0.6683, 0.8368, 0.5656], ["Ga", 0.4951, 0.9994, 0.5753], ["Ga", 0.662, 0.3297, 0.5758], ["Ga", 0.8381, 0.6765, 0.567], ["Ga", 0.8245, 0.1612, 0.5723], ["N", 0.1663, 0.6686, 0.5592], ["N", 0.3301, 0.0012, 0.5604], ["N", 0.1597, 0.1676, 0.5617], ["N", 0.3329, 0.4975, 0.5608], ["N", 0.5001, 0.8356, 0.5593], ["N", 0.4973, 0.3336, 0.5617], ["N", 0.6674, 0.668, 0.5587], ["N", 0.8322, 0.0019, 0.557], ["N", 0.6598, 0.1657, 0.56], ["N", 0.8313, 0.5027, 0.5608], ["N", 0.0039, 0.8373, 0.5579], ["N", 0.9934, 0.332, 0.5597], ["Ga", 0.1678, 0.6687, 0.5194], ["Ga", 0.3334, 0.0015, 0.521], ["Ga", 0.1669, 0.1676, 0.5215], ["Ga", 0.333, 0.4983, 0.521], ["Ga", 0.4985, 0.8348, 0.5194], ["Ga", 0.4985, 0.3323, 0.5216], ["Ga", 0.6648, 0.6649, 0.5185], ["Ga", 0.8351, 0.0018, 0.5183], ["Ga", 0.6647, 0.166, 0.5207], ["Ga", 0.8313, 0.4982, 0.5193], ["Ga", 0.0027, 0.8357, 0.5189], ["Ga", 0.0, 0.3315, 0.5198], ["N", 0.0, 0.5, 0.5068], ["N", 0.1667, 0.8333, 0.5068], ["N", 0.0, 0.0, 0.5068], ["N", 0.1667, 0.3333, 0.5068], ["N", 0.3333, 0.6667, 0.5068], ["N", 0.3333, 0.1667, 0.5068], ["N", 0.5, 0.5, 0.5068], ["N", 0.6667, 0.8333, 0.5068], ["N", 0.5, 0.0, 0.5068], ["N", 0.6667, 0.3333, 0.5068], ["N", 0.8333, 0.6667, 0.5068], ["N", 0.8333, 0.1667, 0.5068], ["Ga", 0.0, 0.5, 0.4668], ["Ga", 0.1667, 0.8333, 0.4668], ["Ga", 0.0, 0.0, 0.4668], ["Ga", 0.1667, 0.3333, 0.4668], ["Ga", 0.3333, 0.6667, 0.4668], ["Ga", 0.3333, 0.1667, 0.4668], ["Ga", 0.5, 0.5, 0.4668], ["Ga", 0.6667, 0.8333, 0.4668], ["Ga", 0.5, 0.0, 0.4668], ["Ga", 0.6667, 0.3333, 0.4668], ["Ga", 0.8333, 0.6667, 0.4668], ["Ga", 0.8333, 0.1667, 0.4668], ["N", 0.1667, 0.6667, 0.4537], ["N", 0.3333, 1.0, 0.4537], ["N", 0.1667, 0.1667, 0.4537], ["N", 0.3333, 0.5, 0.4537], ["N", 0.5, 0.8333, 0.4537], ["N", 0.5, 0.3333, 0.4537], ["N", 0.6667, 0.6667, 0.4537], ["N", 0.8333, 1.0, 0.4537], ["N", 0.6667, 0.1667, 0.4537], ["N", 0.8333, 0.5, 0.4537], ["N", 0.0, 0.8333, 0.4537], ["N", 1.0, 0.3333, 0.4537], ["Ga", 0.1667, 0.6667, 0.4138], ["Ga", 0.3333, 1.0, 0.4138], ["Ga", 0.1667, 0.1667, 0.4138], ["Ga", 0.3333, 0.5, 0.4138], ["Ga", 0.5, 0.8333, 0.4138], ["Ga", 0.5, 0.3333, 0.4138], ["Ga", 0.6667, 0.6667, 0.4138], ["Ga", 0.8333, 1.0, 0.4138], ["Ga", 0.6667, 0.1667, 0.4138], ["Ga", 0.8333, 0.5, 0.4138], ["Ga", 0.0, 0.8333, 0.4138], ["Ga", 1.0, 0.3333, 0.4138], ["N", 0.0, 0.5, 0.4007], ["N", 0.1667, 0.8333, 0.4007], ["N", 0.0, 0.0, 0.4007], ["N", 0.1667, 0.3333, 0.4007], ["N", 0.3333, 0.6667, 0.4007], ["N", 0.3333, 0.1667, 0.4007], ["N", 0.5, 0.5, 0.4007], ["N", 0.6667, 0.8333, 0.4007], ["N", 0.5, 0.0, 0.4007], ["N", 0.6667, 0.3333, 0.4007], ["N", 0.8333, 0.6667, 0.4007], ["N", 0.8333, 0.1667, 0.4007], ["Ga", 0.0, 0.5, 0.3608], ["Ga", 0.1667, 0.8333, 0.3608], ["Ga", 0.0, 0.0, 0.3608], ["Ga", 0.1667, 0.3333, 0.3608], ["Ga", 0.3333, 0.6667, 0.3608], ["Ga", 0.3333, 0.1667, 0.3608], ["Ga", 0.5, 0.5, 0.3608], ["Ga", 0.6667, 0.8333, 0.3608], ["Ga", 0.5, 0.0, 0.3608], ["Ga", 0.6667, 0.3333, 0.3608], ["Ga", 0.8333, 0.6667, 0.3608], ["Ga", 0.8333, 0.1667, 0.3608], ["N", 0.1667, 0.6667, 0.3477], ["N", 0.3333, 1.0, 0.3477], ["N", 0.1667, 0.1667, 0.3477], ["N", 0.3333, 0.5, 0.3477], ["N", 0.5, 0.8333, 0.3477], ["N", 0.5, 0.3333, 0.3477], ["N", 0.6667, 0.6667, 0.3477], ["N", 0.8333, 1.0, 0.3477], ["N", 0.6667, 0.1667, 0.3477], ["N", 0.8333, 0.5, 0.3477], ["N", 0.0, 0.8333, 0.3477], ["N", 1.0, 0.3333, 0.3477], ["H", 0.3333, 1.0, 0.3269], ["H", 0.1667, 0.1667, 0.3269], ["H", 0.3333, 0.5, 0.3269], ["H", 0.5, 0.8333, 0.3269], ["H", 0.6667, 0.6667, 0.3269], ["H", 0.6667, 0.1667, 0.3269], ["H", 0.8333, 0.5, 0.3269], ["H", 0.0, 0.8333, 0.3269], ["H", 1.0, 0.3333, 0.3269], ["Ga", 0.9988, 0.4999, 0.0072], ["Ga", 0.1676, 0.8323, 0.9962], ["Ga", 0.0035, 0.9989, 0.0095], ["Ga", 0.1582, 0.3232, 0.0011], ["Ga", 0.3309, 0.6575, 0.9975], ["Ga", 0.336, 0.1697, 0.9986], ["Ga", 0.5022, 0.4976, 0.0014], ["Ga", 0.6693, 0.8318, 0.9968], ["Ga", 0.4979, 0.997, 0.9966], ["Ga", 0.6628, 0.3311, 0.9998], ["Ga", 0.835, 0.6679, 0.998], ["Ga", 0.8307, 0.1683, 0.0007], ["N", 0.1686, 0.6671, 0.0122], ["N", 0.3326, 0.9981, 0.0115], ["N", 0.1701, 0.1652, 0.0152], ["N", 0.3285, 0.4926, 0.013], ["N", 0.4992, 0.8291, 0.0108], ["N", 0.4998, 0.3307, 0.0143], ["N", 0.6705, 0.6694, 0.0128], ["N", 0.8345, 0.0003, 0.0132], ["N", 0.662, 0.1628, 0.0129], ["N", 0.8318, 0.5002, 0.0134], ["N", 0.0027, 0.8304, 0.0131], ["N", 0.9974, 0.3326, 0.0146], ["Ga", 0.1698, 0.6693, 0.0528], ["Ga", 0.334, 0.0003, 0.0514], ["Ga", 0.1703, 0.1688, 0.0544], ["Ga", 0.3332, 0.4998, 0.0525], ["Ga", 0.5, 0.8334, 0.0512], ["Ga", 0.4996, 0.3326, 0.0531], ["Ga", 0.6673, 0.6678, 0.0523], ["Ga", 0.8304, 0.9993, 0.0535], ["Ga", 0.6642, 0.1655, 0.0524], ["Ga", 0.8306, 0.4997, 0.0534], ["Ga", 0.0006, 0.8297, 0.0533], ["Ga", 0.9998, 0.332, 0.0541], ["N", 0.0, 0.5, 0.0661], ["N", 0.1667, 0.8333, 0.0661], ["N", 0.0, 0.0, 0.0661], ["N", 0.1667, 0.3333, 0.0661], ["N", 0.3333, 0.6667, 0.0661], ["N", 0.3333, 0.1667, 0.0661], ["N", 0.5, 0.5, 0.0661], ["N", 0.6667, 0.8333, 0.0661], ["N", 0.5, 0.0, 0.0661], ["N", 0.6667, 0.3333, 0.0661], ["N", 0.8333, 0.6667, 0.0661], ["N", 0.8333, 0.1667, 0.0661], ["Ga", 0.0, 0.5, 0.1061], ["Ga", 0.1667, 0.8333, 0.1061], ["Ga", 0.0, 0.0, 0.1061], ["Ga", 0.1667, 0.3333, 0.1061], ["Ga", 0.3333, 0.6667, 0.1061], ["Ga", 0.3333, 0.1667, 0.1061], ["Ga", 0.5, 0.5, 0.1061], ["Ga", 0.6667, 0.8333, 0.1061], ["Ga", 0.5, 0.0, 0.1061], ["Ga", 0.6667, 0.3333, 0.1061], ["Ga", 0.8333, 0.6667, 0.1061], ["Ga", 0.8333, 0.1667, 0.1061], ["N", 0.1667, 0.6667, 0.1191], ["N", 0.3333, 1.0, 0.1191], ["N", 0.1667, 0.1667, 0.1191], ["N", 0.3333, 0.5, 0.1191], ["N", 0.5, 0.8333, 0.1191], ["N", 0.5, 0.3333, 0.1191], ["N", 0.6667, 0.6667, 0.1191], ["N", 0.8333, 1.0, 0.1191], ["N", 0.6667, 0.1667, 0.1191], ["N", 0.8333, 0.5, 0.1191], ["N", 0.0, 0.8333, 0.1191], ["N", 1.0, 0.3333, 0.1191], ["Ga", 0.1667, 0.6667, 0.1591], ["Ga", 0.3333, 1.0, 0.1591], ["Ga", 0.1667, 0.1667, 0.1591], ["Ga", 0.3333, 0.5, 0.1591], ["Ga", 0.5, 0.8333, 0.1591], ["Ga", 0.5, 0.3333, 0.1591], ["Ga", 0.6667, 0.6667, 0.1591], ["Ga", 0.8333, 1.0, 0.1591], ["Ga", 0.6667, 0.1667, 0.1591], ["Ga", 0.8333, 0.5, 0.1591], ["Ga", 0.0, 0.8333, 0.1591], ["Ga", 1.0, 0.3333, 0.1591], ["N", 0.0, 0.5, 0.1722], ["N", 0.1667, 0.8333, 0.1722], ["N", 0.0, 0.0, 0.1722], ["N", 0.1667, 0.3333, 0.1722], ["N", 0.3333, 0.6667, 0.1722], ["N", 0.3333, 0.1667, 0.1722], ["N", 0.5, 0.5, 0.1722], ["N", 0.6667, 0.8333, 0.1722], ["N", 0.5, 0.0, 0.1722], ["N", 0.6667, 0.3333, 0.1722], ["N", 0.8333, 0.6667, 0.1722], ["N", 0.8333, 0.1667, 0.1722], ["Ga", 0.0, 0.5, 0.2121], ["Ga", 0.1667, 0.8333, 0.2121], ["Ga", 0.0, 0.0, 0.2121], ["Ga", 0.1667, 0.3333, 0.2121], ["Ga", 0.3333, 0.6667, 0.2121], ["Ga", 0.3333, 0.1667, 0.2121], ["Ga", 0.5, 0.5, 0.2121], ["Ga", 0.6667, 0.8333, 0.2121], ["Ga", 0.5, 0.0, 0.2121], ["Ga", 0.6667, 0.3333, 0.2121], ["Ga", 0.8333, 0.6667, 0.2121], ["Ga", 0.8333, 0.1667, 0.2121], ["N", 0.1667, 0.6667, 0.2252], ["N", 0.3333, 1.0, 0.2252], ["N", 0.1667, 0.1667, 0.2252], ["N", 0.3333, 0.5, 0.2252], ["N", 0.5, 0.8333, 0.2252], ["N", 0.5, 0.3333, 0.2252], ["N", 0.6667, 0.6667, 0.2252], ["N", 0.8333, 1.0, 0.2252], ["N", 0.6667, 0.1667, 0.2252], ["N", 0.8333, 0.5, 0.2252], ["N", 0.0, 0.8333, 0.2252], ["N", 1.0, 0.3333, 0.2252], ["H", 0.3333, 1.0, 0.246], ["H", 0.1667, 0.1667, 0.246], ["H", 0.3333, 0.5, 0.246], ["H", 0.5, 0.8333, 0.246], ["H", 0.6667, 0.6667, 0.246], ["H", 0.6667, 0.1667, 0.246], ["H", 0.8333, 0.5, 0.246], ["H", 0.0, 0.8333, 0.246], ["H", 1.0, 0.3333, 0.246], ["O", 0.3698, 0.0395, 0.8232], ["O", 0.9547, 0.3769, 0.8527], ["La", 0.7604, 0.9365, 0.6396], ["O", 0.3024, 0.8193, 0.9089], ["La", 0.9932, 0.042, 0.7551], ["O", 0.7284, 0.1023, 0.7762], ["O", 0.3144, 0.6242, 0.9606], ["O", 0.0492, 0.6188, 0.7328], ["O", 0.9849, 0.0678, 0.8003], ["O", 0.5213, 0.1327, 0.7073], ["O", 0.6688, 0.3438, 0.9632], ["La", 0.5526, 0.8506, 0.7584], ["O", 0.6628, 0.0692, 0.8489], ["O", 0.1646, 0.4673, 0.911], ["La", 0.3091, 0.0178, 0.9325], ["La", 0.2407, 0.844, 0.7943], ["O", 0.9204, 0.9182, 0.6057], ["La", 0.2783, 0.0199, 0.7255], ["O", 0.6813, 0.3357, 0.6124], ["La", 0.8248, 0.828, 0.8135], ["O", 0.4653, 0.9773, 0.6118], ["O", 0.0432, 0.6079, 0.7888], ["La", 0.116, 0.2346, 0.6959], ["O", 0.3009, 0.4431, 0.6813], ["O", 0.8213, 0.0922, 0.9075], ["O", 0.3065, 0.1518, 0.6136], ["La", 0.4994, 0.1691, 0.6421], ["O", 0.6233, 0.4588, 0.8595], ["O", 0.8151, 0.5867, 0.6966], ["La", 0.3025, 0.5459, 0.8205], ["O", 0.9329, 0.5183, 0.6441], ["La", 0.2307, 0.1561, 0.8154], ["La", 0.9329, 0.0551, 0.944], ["La", 0.894, 0.2139, 0.8138], ["O", 0.2893, 0.6933, 0.6625], ["O", 0.012, 0.7016, 0.8841], ["Sc", 0.4415, 0.6192, 0.6992], ["La", 0.5, 0.9251, 0.688], ["O", 0.5634, 0.3779, 0.6643], ["La", 0.3058, 0.4068, 0.9403], ["O", 0.4224, 0.9656, 0.7622], ["La", 0.9848, 0.5998, 0.8369], ["O", 0.5442, 0.8281, 0.8837], ["O", 0.1217, 0.3834, 0.7956], ["La", 0.0424, 0.5937, 0.6859], ["O", 0.1124, 0.265, 0.966], ["O", 0.0447, 0.8646, 0.8311], ["O", 0.8259, 0.8078, 0.7616], ["La", 0.0095, 0.9029, 0.876], ["O", 0.5755, 0.5976, 0.7215], ["O", 0.835, 0.1741, 0.9642], ["O", 0.8656, 0.8002, 0.6563], ["La", 0.4102, 0.9202, 0.8646], ["La", 0.9018, 0.2918, 0.6412], ["La", 0.6897, 0.5271, 0.9351], ["O", 0.6794, 0.0898, 0.6596], ["O", 0.2581, 0.3477, 0.8489], ["La", 0.0731, 0.2861, 0.8791], ["O", 0.5607, 0.6283, 0.8215], ["O", 0.8582, 0.6752, 0.9615], ["O", 0.7158, 0.3418, 0.819], ["La", 0.0919, 0.6262, 0.9207], ["O", 0.1874, 0.0166, 0.7706], ["O", 0.1039, 0.0847, 0.9102], ["La", 0.0931, 0.9723, 0.6408], ["O", 0.7754, 0.8078, 0.8664], ["La", 0.5623, 0.1825, 0.7868], ["O", 0.98, 0.1083, 0.6566], ["La", 0.5609, 0.3781, 0.7114], ["O", 0.9628, 0.3544, 0.6877], ["O", 0.3354, 0.6848, 0.6081], ["O", 0.3451, 0.6839, 0.7818], ["La", 0.4916, 0.79, 0.9321], ["La", 0.5474, 0.6151, 0.8704], ["Sc", 0.7454, 0.9824, 0.8725], ["O", 0.3901, 0.7321, 0.7223], ["O", 0.0441, 0.9776, 0.7106], ["La", 0.3428, 0.5233, 0.6363], ["O", 0.1351, 0.8139, 0.6105], ["La", 0.6939, 0.2947, 0.8669], ["O", 0.708, 0.3591, 0.7488], ["Sc", 0.294, 0.8138, 0.6311], ["O", 0.6945, 0.9718, 0.7199], ["O", 0.6984, 0.8596, 0.96], ["Sc", 0.6136, 0.4685, 0.8187], ["La", 0.7962, 0.7843, 0.7031], ["O", 0.1393, 0.3668, 0.6121], ["O", 0.296, 0.9561, 0.6607], ["O", 0.1648, 0.8234, 0.9593], ["La", 0.6937, 0.1958, 0.9333], ["O", 0.4493, 0.317, 0.7986], ["O", 0.3142, 0.2302, 0.7186], ["La", 0.864, 0.5978, 0.76], ["O", 0.5092, 0.5815, 0.9154], ["O", 0.5457, 0.5528, 0.6112], ["La", 0.7458, 0.5548, 0.6429], ["O", 0.5855, 0.7587, 0.6728], ["O", 0.7933, 0.4083, 0.9102], ["La", 0.155, 0.5173, 0.7562], ["O", 0.5034, 0.1188, 0.8974], ["O", 0.5094, 0.4963, 0.965], ["O", 0.2443, 0.7162, 0.8373], ["O", 0.4945, 0.9972, 0.9588], ["O", 0.8062, 0.1163, 0.6074], ["O", 0.3231, 0.1814, 0.9621], ["La", 0.7845, 0.2116, 0.7252], ["O", 0.9356, 0.0822, 0.8534], ["O", 0.8073, 0.6177, 0.8067], ["O", 0.0167, 0.2591, 0.7369]]}, "definitions": "The barrier for holes is the channel's valence edge less the insulator's, and that for electrons is the insulator's conduction edge less the channel's. By our own rule, the glass's valence edge passes over one filled level for every 20 anions, which in oxides usually puts it 0.2 to 0.7 eV under the highest, and with nitrogen can put it further. Its conduction edge passes over up to as many empty levels that are spread over fewer than ten atoms.", "run_times": ["r²SCAN and HSE06 on the channel's crystal (4 atoms): 11 s on 16 vCPUs (Intel Xeon).", "melt, quench and vibrations of the glass with PET-MAD, 6 runs (95 atoms): 1,626 to 1,825 s each on 4 vCPUs (AMD EPYC).", "r²SCAN relaxation of the glass in the DFT code, 6 runs (95 atoms): 167 to 710 s each on 16 vCPUs (AMD EPYC, Intel Xeon).", "levels of the glass in the DFT code, once with HSE06 and twice with dielectric-dependent PBE0, 6 runs (95 atoms): 281 to 521 s each on 16 vCPUs (AMD EPYC).", "melt and quench of the insulator on the channel with PET-MAD, 10 runs (277 atoms): 758 to 1,198 s each on 16 vCPUs (AMD EPYC, Intel Xeon).", "r²SCAN relaxation of the stack in the DFT code, 10 runs (367 atoms): 525 to 1,935 s each on 16 vCPUs (Intel Xeon)."]}